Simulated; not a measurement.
{"formula": "Mg6PtCu2", "space_group": "Immm", "property": "relaxed structure and formation energy", "method": {"name": "r²SCAN", "program": "dft", "known_error": "On alloys and other crystals with few anions or none in our tests, it missed measured formation enthalpies by 0.05 eV per atom and volumes by 1.5% on average. Its competing phases and elements may have used any of our builds. Put on one zero, their energies agreed within 0.13 meV per atom in nine of ten, but about one magnetic run in fifty ended in another state."}, "notes": ["A learned potential took the relaxation's first steps, and DFT finished it. No distortion of lower symmetry was looked for, except any that an order of spins or orbitals brings, so the crystal may be unstable against one.", "The values with spin–orbit coupling rest on a further run, with no atom moved. All the others leave it out.", "The hull is built from a list of measured and predicted phases of these elements, in the same method. Most of those were relaxed by a learned potential and then loosely by DFT, which in a few left the potential's cell as it was.", "In our tests the cohesive energies of 22 transition metals missed by 0.4 eV per atom on average, and a compound carries its elements' errors in proportion.", "The states at the Fermi level are averaged over about 0.1 eV.", "A label such as Mg1 counts that element's sites, in the structure's order.", "The formation energy is relative to hcp Mg, fcc Pt and fcc Cu.", "Our list of phases has no other structure of this formula, so none was compared."], "values": {"formation_energy_eV_per_atom": -0.274, "energy_above_hull_meV_per_atom": 57, "cohesive_energy_eV_per_atom": 2.91, "band_gap_eV": 0.0, "states_at_fermi_level_per_eV_per_atom": 0.36, "unenhanced_sommerfeld_coefficient_mJ_per_K2_per_mol_of_atoms": 0.86, "density_g_per_cm3": 4.88, "volume_Å3_per_atom": 17.7, "magnetic_order": "none", "formation_energy_with_spin_orbit_eV_per_atom": -0.266, "band_gap_with_spin_orbit_eV": 0.0, "states_at_fermi_level_with_spin_orbit_per_eV_per_atom": 0.37, "dimensions_of_bonding": 3, "is_polar": false, "nearest_neighbours_Å": {"Cu–Cu": 2.4, "Mg–Cu": 2.59, "Mg–Pt": 2.75}, "neighbours": {"Mg1": "3 Cu (1 at 2.59 and 2 at 2.70 Å), 1 Pt at 2.88 Å and 9 Mg at 2.99 to 3.37 Å", "Mg2": "2 Cu at 2.60 and 2.76 Å, 2 Pt at 2.75 and 2.76 Å and 9 Mg at 2.99 to 3.30 Å", "Mg3": "3 Cu (2 at 2.69 and 1 at 2.74 Å), 2 Pt at 2.82 and 3.21 Å and 9 Mg at 2.99 to 3.37 Å", "Pt1": "8 Mg (4 at 2.75 and 4 at 2.82 Å) and 2 Cu at 2.82 Å", "Pt2": "12 Mg (4 at 2.76, 4 at 2.88 and 4 at 3.21 Å) [icosahedron]", "Cu1": "1 Cu at 2.54 Å, 8 Mg (2 at 2.60, 4 at 2.70 and 2 at 2.74 Å) and 1 Pt at 2.82 Å", "Cu2": "1 Cu at 2.40 Å and 8 Mg (2 at 2.59, 4 at 2.69 and 2 at 2.76 Å)"}, "lowest_mixture_of_other_formulas": [{"formula": "Mg2Cu", "space_group": "Fddd", "share_of_atoms": 0.444, "formation_energy_eV_per_atom": -0.095, "structure_is_from": "the Materials Project"}, {"formula": "Mg3Pt", "space_group": "P6_3cm", "share_of_atoms": 0.444, "formation_energy_eV_per_atom": -0.62, "structure_is_from": "the Materials Project"}, {"formula": "MgCu2", "space_group": "Fd-3m", "share_of_atoms": 0.111, "formation_energy_eV_per_atom": -0.126, "structure_is_from": "the Materials Project"}], "energy_above_that_mixture_meV_per_atom": 57}, "structure": {"cell": {"a": 8.186, "b": 8.561, "c": 9.092}, "sites": [["Mg", "8l", 0, 0.2853, 0.3326], ["Mg", "8m", 0.1901, 0, 0.2495], ["Mg", "8n", 0.1824, 0.2791, 0], ["Pt", "2a", 0, 0, 0], ["Pt", "2c", 0.5, 0.5, 0], ["Cu", "4e", 0.3451, 0, 0], ["Cu", "4j", 0.5, 0, 0.3678]], "relaxed_in": "r²SCAN", "before_relaxation": {"source": "a calculated one from the Alexandria database", "space_group": "Immm", "cell": {"a": 8.254, "b": 8.686, "c": 9.1}, "sites": [["Mg", "8l", 0, 0.2839, 0.333], ["Mg", "8m", 0.1911, 0, 0.2508], ["Mg", "8n", 0.181, 0.2785, 0], ["Pt", "2a", 0, 0, 0], ["Pt", "2c", 0.5, 0.5, 0], ["Cu", "4e", 0.3448, 0, 0], ["Cu", "4j", 0.5, 0, 0.3652]]}}, "notes_on_the_results": {"notes": ["No lower state came from starting with parallel spins."]}, "run_times": {"relaxation_and_ground_state": ["The learned potential PET-MAD, first guess at the structure, which DFT may not use (18 atoms): 21 s on 4 vCPUs (AMD EPYC).", "r²SCAN single point, 2 runs (18 atoms): 21 s (108 k-points, light settings) and 36 s (3×3×3 k-mesh, spin-polarised) on 4 vCPUs (Intel Xeon).", "r²SCAN single point, 3 runs (18 atoms): from 8 s (288 k-points) to 23 s (108 k-points, spin-polarised, light settings) on 16 vCPUs, summing to 45 s.", "r²SCAN relaxation, 2 runs (18 atoms): 8 s (5×5×5 k-mesh, 5 steps) and 30 s (288 k-points, 4 steps) on 16 vCPUs.", "r²SCAN single point with band energies (18 atoms, 192 k-points, bands at 153 k-points): 14 s on 16 vCPUs (AMD EPYC).", "r²SCAN single point with density of states (18 atoms, 4×4×4 k-mesh, 8×8×8 k-mesh for the density of states): 7 s on 16 vCPUs (AMD EPYC).", "r²SCAN+SOC single point with density of states (18 atoms, 4×4×4 k-mesh, 8×8×8 k-mesh for the density of states): 28 s on 16 vCPUs (AMD EPYC).", "Together these used 40 vCPU-minutes."]}}